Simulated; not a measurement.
{"material": "amorphous Al₃₈Si₃₁B₁₆Mg₁₅ oxynitride with 30% N", "nominal_atomic_percent": {"Al": 16.01, "B": 6.74, "Mg": 6.32, "N": 17.36, "O": 40.51, "Si": 13.06}, "how_its_cells_were_made": "The learned potential PET-MAD-S 1.6 cooled 6 melts of about 100 atoms (starting temperature 4000 to 4300 K) at 110 to 120 K/ps, with its pressure corrected to DFT's, to 45% of their starting temperature, and then to 300 K in a few ps. VASP, in r²SCAN+rVV10 without spin, then relaxed each glass's atoms and volume at 0 K. Springs kept the hot anions from pairing. So fast a quench leaves more disorder than a real glass has, and the composition may really crystallise or unmix.", "caution": "Some of these results are doubtful; see the notes after them.", "cells": 6, "density": {"method": "The volume that VASP's r²SCAN+rVV10 gave after the learned potential's quench.", "known_error": "It was 4% from the measured density (root mean square) in 45 oxide glasses and dense films.", "g_per_cm3": 2.73}, "thermal_conductivity": {"method": "Calculated by the harmonic theory of Allen and Feldman, in r²SCAN+rVV10 without spin, by our plane-wave PAW DFT code. That relaxed each cell's atoms again at its volume, to 0.003 eV/Å, and found its force constants by perturbation theory, at 500 eV and Γ. They were interpolated to 4×4×4 wavevectors, with the long-ranged forces of the Born charges. A mode's diffusivity sums its couplings to the others by the heat flux, and we gave that sum's delta function a Gaussian's standard deviation of 1.6 meV, which is four spacings of the lower half of the modes. The modes have Bose–Einstein statistics, and the structure is frozen at every temperature. Anharmonicity, the long free paths of sound waves, any electrons' heat and a film's interfaces are left out.", "known_error": "It usually reads low, and it failed its check on films. For about 55 bulk oxide glasses at room temperature, it gave a median 0.8 of the measured value, and 0.65 to 1.1 for eight in ten. About a quarter of those were measured as diffusivities, which we multiplied by our own heat capacities. For 19 oxide and nitride films the median was 0.8 too, but that range was 0.5 to 1.6, and it predicted the changes between one laboratory's films no better than assuming none. In–Zn and In–Ga–Zn oxides read 0.45 to 0.75, and no oxide of Hf or Zr could be checked. Other temperatures are nearly unchecked, and the cold values can be much lower still, as Si₃N₄'s was at 100 K.", "numerical_tests": "In tests on three to fourteen oxide cells each, other k-points, a higher cutoff or HSE06 moved the value at 300 K by under 2%. Twice the atoms moved Al₂O₃'s by 2%, and SiO₂'s by −1 ± 8%. VASP's force constants, with our own sum, agreed within 3% in two cells.", "at_300_k_w_per_m_k": 1.14, "its_standard_error_over_the_cells": 0.02, "by_cell_at_300_k_w_per_m_k": {"1": 1.14, "2": 1.07, "3": 1.21, "4": 1.13, "5": 1.09, "6": 1.18}, "thermal_diffusivity_at_300_k_mm2_per_s": 0.531, "by_temperature_w_per_m_k": {"100 K": 0.481, "150 K": 0.729, "200 K": 0.909, "250 K": 1.04, "300 K": 1.14, "400 K": 1.26, "500 K": 1.34, "600 K": 1.38}}, "minimum_thermal_conductivity": {"method": "Cahill and Pohl's formula, for comparison, with the speeds of sound from Voigt's averages of VASP's r²SCAN+rVV10 elastic constants. For those a learned potential proposed how the ions follow a strain.", "known_error": "For about 75 oxides and nitrides, the value at 300 K was a median 1.0 times the measured one, and 0.7 to 1.6 for eight in ten. Such cells' Young's moduli average about a fifth under the measured ones, so the speeds are probably a tenth low.", "longitudinal_and_transverse_speeds_km_per_s": [7.7, 4.34], "at_300_k_w_per_m_k": 1.4, "at_high_temperature_w_per_m_k": 1.8}, "thermodynamics": {"method": "Our harmonic sums over the same r²SCAN+rVV10 modes of our DFT code, at constant volume.", "known_error": "They weren't checked against measurements. They leave out anharmonicity, expansion, the glass transition and the configurational entropy.", "heat_capacity_j_per_g_k": {"100 K": 0.239, "150 K": 0.407, "200 K": 0.555, "250 K": 0.68, "300 K": 0.783, "400 K": 0.934, "500 K": 1.03, "600 K": 1.1}, "vibrational_entropy_at_300_k_j_per_k_and_mole_of_atoms": 12.8, "zero_point_energy_mev_per_atom": 102.0}, "vibrations": {"method": "Our sums over the same harmonic r²SCAN+rVV10 modes and Allen–Feldman diffusivities of our DFT code, with the cells pooled. A participation ratio is 1 where all atoms share a mode's energy equally.", "known_error": "They weren't checked against measurements. In four cells of various glasses, VASP's wavenumbers agreed within about 5 cm⁻¹ (root mean square). So small a cell describes the lowest band poorly, and overstates a localised mode's participation ratio.", "columns": ["per cent of the modes", "their mean diffusivity in mm²/s", "per cent of the conductivity at 300 K", "their mean participation ratio at Γ", "per cent of the infrared intensity at Γ, by the Born charges of every cell"], "by_wavenumber_per_cm": {"0 to 100": [2.9, 1.172, 10.5, 0.31, 0.4], "100 to 200": [10.9, 0.742, 24.1, 0.44, 1.4], "200 to 300": [13.5, 0.639, 24.0, 0.44, 2.9], "300 to 400": [13.0, 0.545, 17.6, 0.47, 5.3], "400 to 500": [11.0, 0.438, 10.5, 0.45, 7.7], "500 to 600": [9.4, 0.338, 5.8, 0.37, 7.7], "600 to 700": [8.4, 0.249, 3.1, 0.33, 8.5], "700 to 800": [7.8, 0.194, 1.8, 0.25, 11.0], "800 to 900": [6.6, 0.184, 1.1, 0.19, 15.0], "900 to 1000": [6.3, 0.203, 0.9, 0.17, 13.6], "1000 to 1100": [4.6, 0.176, 0.4, 0.13, 8.6], "1100 to 1200": [2.8, 0.149, 0.2, 0.08, 7.1], "1200 to 1300": [1.2, 0.098, 0.0, 0.05, 3.4], "1300 to 1400": [0.9, 0.09, 0.0, 0.04, 3.6], "1400 to 1500": [0.5, 0.091, 0.0, 0.04, 2.2], "1500 to 1600": [0.1, 0.048, 0.0, 0.02, 0.6], "1600 to 1700": [0.1, 0.008, 0.0, 0.02, 0.1], "1700 to 1800": [0.1, 0.047, 0.0, 0.02, 0.4], "1800 to 1900": [0.1, 0.082, 0.0, 0.02, 0.5]}}, "dielectric_response": {"method": "Perturbation theory in r²SCAN+rVV10 by our DFT code, on a shifted 2×2×2 mesh, with the ions' part from the harmonic modes at Γ. One soft mode can dominate that part in a cell, so these are medians over every cell.", "known_error": "These weren't themselves checked against measurements. In 356 oxide cells both constants were a median 2% above those of a method in VASP, whose static constant erred by about 25% against measured oxides. That one was 1.6 to 1.8 times too high for five of nine films with much La or Zr, and only 0.4 to 0.6 of the four highest measured constants, those of Nb₂O₅, SrTa₂O₆, LaLuO₃ and a bismuth borate.", "electronic_dielectric_constant": 2.91, "static_dielectric_constant": 7.52, "mean_born_charges_e": {"Al": 2.7, "B": 2.03, "Mg": 2.08, "N": -2.12, "O": -1.82, "Si": 3.1}}, "notes_on_the_results": {"caution": ["In these cells, as last relaxed in r²SCAN+rVV10 by our DFT code, boron has only two neighbours within 2 Å at 2 of 40 sites. The learned potential's fast quench often leaves such atoms, which a real glass needn't have. In r²SCAN+rVV10, cells with them typically have a harmonic mode at 1,800 to 2,100 cm⁻¹, which cells without them lack."]}, "run_times": ["r²SCAN+rVV10 relaxation, perturbation theory with a field and Allen–Feldman sums in our DFT code, 6 runs (97 to 102 atoms): 334 to 378 s each on 16 vCPUs (AMD EPYC)."]}